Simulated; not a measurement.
{"fragment": "SiH4", "formula": "SiH4", "face": "CoSi₂(110)", "about": "Part of a network of reactions for the thermal atomic layer deposition of CoSi2 on itself. The slab was cut from the crystal at rev-vdW-DF2's lattice (a = 5.349 Å), and is 7.6 Å thick, with its lowest 60% of atoms held and Co and Si outermost. In rev-vdW-DF2 its surface energy is 16% above that of the lowest face that was tried, (111), at chemical potentials midway between those of the film's equilibria with its two neighbouring solids. In rev-vdW-DF2's tests of this slab with Cl, CO and an adatom, a finer k-mesh than the energies' moved an energy of adsorption by up to 0.03 eV (1.8%), a wider cell (where the site was the same) by 0.02 eV (1.3%), and more held layers by 0.03 eV (1.8%), where the percentages are of those energies' mean size.", "method": "Plane-wave PAW DFT. rev-vdW-DF2 made the structures and vibrations, from starts that learned potentials proposed, and r²SCAN+rVV10, optB88-vdW and RPBE are single points on those structures. optB88-vdW is close kin to rev-vdW-DF2, so their agreement shows little, and RPBE has no dispersion, so it binds large fragments too weakly. A star marks what is adsorbed. Each fragment is alone in its cell on a clean face, where a film that grows is crowded and rough. Energies are electronic, with no zero-point energy unless they say so. The slab is Co30Si60, with its lowest 54 atoms held, in a cell of 1.21 nm² by 25 Å, with a dipole correction. Its k-mesh is 2×2 shifted for structures and 3×3 shifted for energies, which are extrapolated from a Gaussian smearing of 0.2 eV. Each energy had a search for lower electronic states. rev-vdW-DF2's also tested for a magnet, and the other methods have spin only where it found one. Free molecules and solids were relaxed in rev-vdW-DF2 too, in cells and meshes of their own, and each method has one cutoff for them and the slab. Atoms count as bonded within 1.22 times the sum of their covalent radii plus 0.1 Å, and hollows of different stacking aren't told apart. Wavenumbers are with the slab held still, so by the reduced mass the stretch of a bond to one of its atoms is too low, by up to about half where that atom is much the lighter.", "search": "The learned potential PET-MAD relaxed 32 starts, which were made by bringing the free molecule down onto the face, so a form that lies behind a barrier isn't among them. It then tried 16 changes to the lowest. Another learned potential relaxed 96 more starts. DFT relaxed 4 of the proposed structures.", "known_errors": ["Against 9 binding energies of H, O and small molecules on Ru, Rh and Ir, derived from measurements, the mean absolute error was 0.33 eV (29% of the mean size) in rev-vdW-DF2, 0.49 (43%) in r²SCAN+rVV10, 0.33 (29%) in optB88-vdW and 0.29 (25%) in RPBE. In rev-vdW-DF2, all of them were too strong. RPBE's error is mostly that of NH₃ and two alkanes, which it binds too weakly or not at all. In rev-vdW-DF2, 7 differences between them of over 0.2 eV (0.61 on average) were 25% off, and 100% had the right sign. So rev-vdW-DF2 missed our pass mark (0.2 eV and 25%, with differences under 50% off and 85% right in sign). Trends between faces are barely tested. No measured case had a halogen, a precursor or a large ligand, or was on Mo or a compound.", "A random 75 early fragments were searched again, about three times as hard and from another seed. In rev-vdW-DF2 that found a state over 0.1 eV lower (3% of a mean formation energy) in 6 of them, by at most 0.8 eV. The larger ones among them had had about 50 to 65 starts on PET-MAD, where later ones have 112."], "first_starts_that_became_something_else_on_PET-MAD": {"SiH3* + H*": 30}, "outcome": "No minimum was found in which it stays whole. In rev-vdW-DF2 the lowest of its starts relaxed to SiH3* + H*.", "run_times": ["a search for a fragment's poses with the learned potential PET-MAD (95 atoms): 459 s on 16 vCPUs (Intel Xeon).", "relaxations with a learned potential, and not DFT (95 atoms): 19 s on one shared H100.", "rev-vdW-DF2 relaxation of a slab, 5 runs (90 to 95 atoms): 25 to 501 s each on 16 vCPUs (AMD EPYC, Intel Xeon).", "rev-vdW-DF2 single point on a slab, with a search for lower electronic states, 2 runs (90 atoms): 59 to 470 s each on 16 vCPUs (AMD EPYC, Intel Xeon).", "r²SCAN+rVV10 single point on a slab, with a search for lower electronic states (90 atoms): 132 s on 16 vCPUs (AMD EPYC).", "optB88-vdW single point on a slab, with a search for lower electronic states (90 atoms): 154 s on 16 vCPUs (Intel Xeon).", "RPBE single point on a slab, with a search for lower electronic states (90 atoms): 38 s on 16 vCPUs (AMD EPYC)."]}